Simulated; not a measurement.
{"formula": "Y5TeSe4", "space_group": "C2/m", "property": "relaxed structure and formation energy", "method": {"name": "r²SCAN+rVV10", "program": "dft"}, "notes": ["A learned potential took the relaxation's first steps, and DFT finished it. No distortion of lower symmetry was looked for, except any that an order of spins or orbitals brings, so the crystal may be unstable against one.", "The values with spin–orbit coupling rest on a further run, with no atom moved. All the others leave it out.", "The hull is built from a list of measured and predicted phases of these elements, in the same method. Most of those were relaxed by a learned potential and then loosely by DFT, which in a few left the potential's cell as it was.", "In our tests the cohesive energies of 22 transition metals missed by 0.4 eV per atom on average, and a compound carries its elements' errors in proportion.", "The states at the Fermi level are averaged over about 0.1 eV.", "A label such as Y1 counts that element's sites, in the structure's order.", "The formation energy is relative to hcp Y (ferromagnetic in r²SCAN+rVV10, unlike the real metal; the moments lower that metal by about 40 meV per Y atom), trigonal Te and trigonal Se.", "Our list of phases has no other structure of this formula, so none was compared."], "values": {"formation_energy_eV_per_atom": -1.932, "energy_above_hull_meV_per_atom": 33, "cohesive_energy_eV_per_atom": 5.43, "band_gap_eV": 0.0, "states_at_fermi_level_per_eV_per_atom": 0.48, "unenhanced_sommerfeld_coefficient_mJ_per_K2_per_mol_of_atoms": 1.14, "density_g_per_cm3": 5.98, "volume_Å3_per_atom": 24.65, "magnetic_order": "none", "formation_energy_with_spin_orbit_eV_per_atom": -1.929, "band_gap_with_spin_orbit_eV": 0.0, "states_at_fermi_level_with_spin_orbit_per_eV_per_atom": 0.48, "dimensions_of_bonding": 3, "is_polar": false, "nearest_neighbours_Å": {"Y–Se": 2.83, "Y–Te": 3.05}, "neighbours": {"Y1": "6 Se at 2.90 Å [YSe₆ octahedron]", "Y2": "5 Se (1 at 2.84, 2 at 2.85 and 2 at 2.92 Å) and 1 Te at 3.05 Å [YSe₅Te octahedron, angles 86 to 94°]", "Y3": "4 Se (2 at 2.83, 1 at 2.87 and 1 at 2.91 Å) and 2 Te at 3.07 Å [YSe₄Te₂ octahedron, angles 84 to 95°]", "Te": "6 Y (2 at 3.05 and 4 at 3.07 Å)", "Se1": "6 Y at 2.83 to 2.91 Å", "Se2": "6 Y at 2.84 to 2.92 Å"}, "shortest_distances_of_other_pairs_Å": {"Y–Y": 3.87}, "lowest_mixture_of_other_formulas": [{"formula": "YSe", "space_group": "Fm-3m", "share_of_atoms": 0.6, "formation_energy_eV_per_atom": -2.041, "structure_is_from": "the Materials Project"}, {"formula": "Y2TeSe", "space_group": "P6_3/mmc", "share_of_atoms": 0.4, "formation_energy_eV_per_atom": -1.85, "structure_is_by_analogy": true}], "energy_above_that_mixture_meV_per_atom": 33}, "structure": {"cell": {"a": 13.646, "b": 4.109, "c": 10.114, "beta": 119.61}, "sites": [["Y", "2a", 0, 0, 0], ["Y", "4i", 0.2093, 0, 0.8148], ["Y", "4i", 0.3877, 0, 0.6077], ["Te", "2c", 0, 0, 0.5], ["Se", "4i", 0.2041, 0, 0.2942], ["Se", "4i", 0.4055, 0, 0.1066]], "relaxed_in": "r²SCAN+rVV10", "before_relaxation": {"source": "a calculated one from the Alexandria database", "space_group": "C2/m", "cell": {"a": 13.818, "b": 4.128, "c": 10.164, "beta": 119.77}, "sites": [["Y", "2a", 0, 0, 0], ["Y", "4i", 0.2095, 0, 0.8156], ["Y", "4i", 0.3867, 0, 0.607], ["Te", "2c", 0, 0, 0.5], ["Se", "4i", 0.2043, 0, 0.2937], ["Se", "4i", 0.4063, 0, 0.1077]]}}, "notes_on_the_results": {"notes": ["Through its 6 Se, Y1 shares edges with 12 Y, and corners with 6 Y (Y–Se–Y 172 to 174°). Through its 1 Te and 5 Se, Y2 shares edges with 12 Y, and corners with 6 Y (Y–Se/Te–Y 174 to 180°). Through its 2 Te and 4 Se, Y3 shares edges with 12 Y, and corners with 6 Y (Y–Se/Te–Y 172 to 180°).", "The relaxed crystal is itself among the listed phases, one from Alexandria.", "No lower state came from starting with parallel or opposed spins."], "on_the_method": {"known_error": "On compounds with a large volume per atom in our tests, it missed measured formation enthalpies by 0.06 eV per atom and volumes by 1.7% on average. Its competing phases and elements may have used any of our builds. Put on one zero, their energies agreed within 0.13 meV per atom in nine of ten, but about one magnetic run in fifty ended in another state."}}, "run_times": {"relaxation_and_ground_state": ["The learned potential PET-MAD, first guess at the structure, which DFT may not use (10 atoms): 15 s on 4 vCPUs (Intel Xeon).", "r²SCAN+rVV10 single point, 2 runs (10 atoms): 12 s (144 k-points, light settings) and 17 s (48 k-points, spin-polarised) on 4 vCPUs (AMD EPYC).", "r²SCAN+rVV10 single point, 11 runs: from 7 s (10 atoms, 160 k-points, light settings) to 16 s (20 atoms, 72 k-points, spin-polarised, light settings) on 16 vCPUs (AMD EPYC), summing to 2.0 min.", "r²SCAN+rVV10 relaxation, 2 runs (10 atoms): 11 s (144 k-points, 6 steps) and 23 s (400 k-points, 5 steps) on 16 vCPUs (AMD EPYC).", "r²SCAN+rVV10 single point with band energies (10 atoms, 200 k-points, bands at 239 k-points): 19 s on 16 vCPUs (AMD EPYC).", "r²SCAN+rVV10 single point with density of states (10 atoms, 108 k-points, 864-point k-mesh for the density of states): 13 s on 16 vCPUs (AMD EPYC).", "r²SCAN+rVV10+SOC single point with density of states (10 atoms, 108 k-points, 864-point k-mesh for the density of states): 51 s on 16 vCPUs (AMD EPYC).", "Together these used 66 vCPU-minutes."]}}